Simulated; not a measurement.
{"formula": "Ni5B3", "space_group": "I4/mcm", "property": "optical response and colour of a metal", "method": {"name": "r²SCAN", "program": "dft", "known_error": "In our tests on 21 metals, its reflectance near 633 nm missed the measured one by 4 percentage points in the median, but by 19 to 28 in copper, TiN and AuAl₂, and in an earlier test by 38 in VN."}, "notes": ["The spectrum is that of independent particles, without local fields or spin–orbit coupling. The free electrons' damping isn't calculated, but taken as 0.1 eV. The transitions between bands are smeared by 0.1 eV, and their lifetimes, which would smooth peaks and dips, are left out.", "A reflectance is a flat surface's at normal incidence, and the colour is that of its mirror reflection in daylight. They and ε are means over polarisations. The film is free-standing and has that mean ε, and the sunlight is AM1.5G. The sphere is far smaller than the wavelength, and a value for a range is a mean over photon energy.", "The lowest plasmon is taken as the first energy at which ε₁ rises through zero with an ε₂ under 2, or under 5 if that zero is sharp. The strongest peak of energy loss can lie far higher. Over 8 eV ε₁ often grazes zero, so the plasmon can be many eV wide, and another zero could have counted. Its energy hasn't been tested against measurement."], "values": {"unscreened_plasma_energy_of_free_electrons_eV": 3.61, "least_unscreened_plasma_energy_over_polarisations_eV": 2.82, "polarisation_of_plasmon_and_onset": "across c", "lowest_plasmon_eV": 10.67, "interband_onset_eV": null, "reflectance_percent": {"450 nm": 55, "550 nm": 57, "633 nm": 66, "650 nm": 66}, "permittivity_at_633_nm": {"ε1": -11, "ε2": 19}, "interband_ε2": {"0.5 eV": 83, "0.75 eV": 54, "1 eV": 52, "1.25 eV": 38, "1.5 eV": 30, "2 eV": 17, "3 eV": 7.8, "5 eV": 8.7}, "plasmonic_quality_−ε1/ε2_at_633_nm": 0.58, "colour_CIELAB": {"L*": 81, "a*": 3, "b*": 5, "C*": 6}, "sunlight_absorbed_by_an_opaque_piece_percent": 36, "daylight_through_a_10_nm_film_percent": 28, "width_of_hyperbolic_range_eV": 0.0, "absorption_of_a_small_sphere_in_water_um2_per_um3": {"400 to 700 nm": 22, "700 to 1350 nm": 4.1}, "mean_interband_ε2_from_800_to_2500_nm": 48}, "structure": {"cell": {"a": 5.155, "c": 10.156}, "sites": [["Ni", "4c", 0, 0, 0], ["Ni", "16l", 0.1726, 0.6726, 0.147], ["B", "4a", 0, 0, 0.25], ["B", "8h", 0.3775, 0.8775, 0]], "relaxed_in": "r²SCAN", "starting_structure": "a calculated one, made by putting other elements into a structure from the Materials Project or the Crystallography Open Database and relaxing it with the learned potential PET-OMat"}, "ground_state": {"method": "r²SCAN", "program": "dft", "energy_above_hull_meV_per_atom": 38, "magnetic_order": "none"}, "notes_on_the_results": {"notes": ["The free electrons' plasma energy is 3.61 eV (3.9 across c and 2.8 along c). The plasmon is given for light polarised across c, where the crystal conducts best. That polarisation's ε₁ first rises through zero at 3.39 eV, but with an ε₂ of 7.7 that is too damped to count as a plasmon. The lowest zero that is sharp, or has little loss, is the plasmon at 10.67 eV.", "Up to 8 eV, the mean ε₂ of the transitions between bands has a local peak of 8.9 at 5.2 eV. For light polarised across c, the ε₂ of the transitions between bands is already over 1 at 0.3 eV, the lowest energy that is looked at, so no onset is given. A clear window, in which it stays under 1 just above the plasmon, is looked for only where the plasmon lies under 5 eV.", "At 633 nm, depending on the polarisation, it reflects 65% across c and 67% along c, a contrast of 2 points.", "The absorption of a small sphere of it in water has no strong, clear peak between 0.5 and 5 eV. The sphere's plasmon needs ε₁ near −3.5 and a small ε₂.", "From 0.43 eV to 1.01 eV, ε₁ is negative for one polarisation and positive for another, and that is the widest of several such stretches. But to count as hyperbolic it has to be larger in size than ε₂ in both, and no such range is 0.05 eV wide. Within that stretch it comes nearest at 0.73 eV, where ε is −30 + 55i across c and 24 + 64i along c."]}, "run_times": {"this_property": ["r²SCAN single point with independent-particle optics (16 atoms, 432 k-points, 99 empty bands): 27 min on 4 vCPUs (AMD EPYC)."]}}